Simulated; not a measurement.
{"formula": "BiIrSe", "space_group": "P2_13", "property": "elastic stiffness", "method": {"name": "r²SCAN, from the stresses under strains of about 1% with the atoms relaxed, at 0 K", "program": "dft", "known_error": "In our tests of r²SCAN on semiconductors and insulators without moments, the bulk modulus was typically 6% from the measured one (167 crystals), and the shear modulus 4%, mostly too high (57)."}, "notes": ["The constants are the independent ones, in Voigt's notation.", "The first three moduli are a polycrystal's, as Hill's means of Reuss's and Voigt's bounds, and they give the sound speeds and the Debye temperature. The hydrostatic bulk modulus is a single crystal's, in the limit of zero pressure. The minimum conductivity is Cahill's estimate of what vibrations alone would carry in the same solid fully disordered, at high temperature, and isn't the crystal's.", "An elastically stable crystal can still have unstable vibrations.", "The values leave out spin–orbit coupling.", "The remaining notes are on the crystal's structure and ground state.", "Without spin–orbit coupling, the gap in r²SCAN of a compound of Pb, Bi or Po can be far wider than the real one, as it is in PbTe and Bi₂Te₃.", "With spin–orbit coupling a gap in r²SCAN is usually too narrow, so it needn't be nearer the real one than the gap without."], "values": {"bulk_modulus_GPa": 128, "shear_modulus_GPa": 76.4, "young_modulus_GPa": 191, "poisson_ratio": 0.25, "elastically_stable": true, "elastic_constants_GPa": {"C11": 253, "C12": 65.9, "C44": 66.6}, "density_g_per_cm3": 12.5, "hydrostatic_bulk_modulus_GPa": 128, "bulk_modulus_bounds_GPa": [128, 128], "shear_modulus_bounds_GPa": [75.3, 77.5], "universal_anisotropy_index": 0.14, "bulk_over_shear_modulus": 1.68, "young_moduli_along_x_y_z_GPa": [226, 226, 226], "linear_compressibilities_along_x_y_z_per_TPa": [2.6, 2.6, 2.6], "longitudinal_sound_speed_km_per_s": 4.29, "transverse_sound_speed_km_per_s": 2.47, "mean_sound_speed_km_per_s": 2.75, "debye_temperature_K": 295, "minimum_lattice_thermal_conductivity_W_per_m_K": 0.67}, "measured": ["Measured: density 12.82 g/cm³ (pyrite type, 298 K, ordered, X-ray density)."], "structure": {"cell": {"a": 6.345}, "sites": [["Bi", "4a", 0.3703, 0.3703, 0.3703], ["Ir", "4a", 0.0131, 0.0131, 0.0131], ["Se", "4a", 0.6208, 0.6208, 0.6208]], "relaxed_in": "r²SCAN", "starting_structure": "a calculated one from the Materials Project"}, "ground_state": {"method": "r²SCAN", "program": "dft", "energy_above_hull_meV_per_atom": 0, "magnetic_order": "none"}, "run_times": {"this_property": ["r²SCAN relaxation in a fixed cell for the elastic constants, 2 runs (12 atoms, 250 k-points, 5 steps): 2.3 to 2.4 min each on 16 vCPUs (AMD EPYC)."]}}